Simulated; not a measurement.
{"formula": "Mg2Cu4Zn3", "space_group": "C2/m", "property": "optical response and colour of a metal", "method": {"name": "r²SCAN", "program": "dft", "known_error": "In our tests on 21 metals, its reflectance near 633 nm missed the measured one by 4 percentage points in the median, but by 19 to 28 in copper, TiN and AuAl₂, and in an earlier test by 38 in VN."}, "notes": ["The spectrum is that of independent particles, without local fields or spin–orbit coupling. The free electrons' damping isn't calculated, but taken as 0.1 eV. The transitions between bands are smeared by 0.1 eV, and their lifetimes, which would smooth peaks and dips, are left out.", "A reflectance is a flat surface's at normal incidence, and the colour is that of its mirror reflection in daylight. They and ε are means over polarisations. The film is free-standing and has that mean ε, and the sunlight is AM1.5G. The sphere is far smaller than the wavelength, and a value for a range is a mean over photon energy. The dip is the lowest clear local minimum from 390 to 750 nm, and its place is only rough.", "r²SCAN puts the filled d bands of Cu too high, so any transitions from them begin too low, in a true metal by some tenths of an eV.", "The lowest plasmon is taken as the first energy at which ε₁ rises through zero with an ε₂ under 2, or under 5 if that zero is sharp. The strongest peak of energy loss can lie far higher. Over 8 eV ε₁ often grazes zero, so the plasmon can be many eV wide, and another zero could have counted. Its energy hasn't been tested against measurement."], "values": {"unscreened_plasma_energy_of_free_electrons_eV": 7.96, "least_unscreened_plasma_energy_over_polarisations_eV": 7.57, "polarisation_of_plasmon_and_onset": "none, as they are those of the mean ε", "lowest_plasmon_eV": 12.65, "interband_onset_eV": null, "reflectance_percent": {"450 nm": 62, "550 nm": 56, "633 nm": 63, "650 nm": 66}, "permittivity_at_633_nm": {"ε1": -7.8, "ε2": 11}, "dip_in_reflectance": {"wavelength_nm": 560, "reflectance_percent": 56}, "interband_ε2": {"0.5 eV": 80, "0.75 eV": 29, "1 eV": 12, "1.25 eV": 7.4, "1.5 eV": 6.5, "2 eV": 11, "3 eV": 13, "5 eV": 4.2}, "plasmonic_quality_−ε1/ε2_at_633_nm": 0.71, "colour_CIELAB": {"L*": 80, "a*": 4, "b*": -3, "C*": 5}, "sunlight_absorbed_by_an_opaque_piece_percent": 24, "daylight_through_a_10_nm_film_percent": 29, "width_of_hyperbolic_range_eV": 0.0, "absorption_of_a_small_sphere_in_water_um2_per_um3": {"400 to 700 nm": 17, "700 to 1350 nm": 2.6}, "mean_interband_ε2_from_800_to_2500_nm": 21}, "structure": {"cell": {"a": 12.427, "b": 4.284, "c": 4.957, "beta": 110.18}, "sites": [["Mg", "4i", 0.3385, 0, 0.6784], ["Cu", "4i", 0.2242, 0, 0.0955], ["Cu", "4i", 0.4399, 0, 0.232], ["Zn", "2a", 0, 0, 0], ["Zn", "4i", 0.1074, 0, 0.582]], "relaxed_in": "r²SCAN", "starting_structure": "a calculated one from the Alexandria database"}, "ground_state": {"method": "r²SCAN", "program": "dft", "energy_above_hull_meV_per_atom": 102, "magnetic_order": "none"}, "notes_on_the_results": {"notes": ["The free electrons' plasma energy is 7.96 eV (8.3 along b, 8.0 nearly perpendicular to the ab plane and 7.6 at 9° from a). With the transitions between bands, the lowest plasmon lies at 12.65 eV, where the mean ε₁ rises through zero and ε₂, with the free electrons' part, is 0.84.", "Up to 8 eV, the mean ε₂ of the transitions between bands has a local peak of 16 at 2.6 eV. It is already over 1 at 0.3 eV, the lowest energy that is looked at, so no onset is given. A clear window, in which it stays under 1 just above the plasmon, is looked for only where the plasmon lies under 5 eV.", "At 633 nm, depending on the polarisation, the reflectance runs from 59 to 66%, a contrast of 7 points.", "The absorption of a small sphere of it in water has no strong, clear peak between 0.5 and 5 eV, but rises to 121 μm² per μm³ by 5 eV. The sphere's plasmon needs ε₁ near −3.5 and a small ε₂."]}, "run_times": {"this_property": ["r²SCAN single point with independent-particle optics (9 atoms, 480 k-points, 240-point k-mesh for the optics, 107 bands, k·p interpolation between the k-points): 2.5 min on 4 vCPUs (Intel Xeon)."]}}